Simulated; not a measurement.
{"formula": "SrB2O4", "space_group": "P2_1/c", "property": "dielectric response", "method": {"name": "r²SCAN perturbation theory, at 0 K", "program": "dft", "known_error": "In our tests against measurements, in r²SCAN, electronic permittivities of main-group and closed-shell compounds were typically 4% too high (65 crystals), and static ones under 20 were 4% off (85, mostly measured at room temperature)."}, "notes": ["The indices and the reflectance, at normal incidence, hold well below the gap and above the vibrations, and the polarisability is by Clausius and Mossotti's relation. A single permittivity is a mean over directions, and the single index and the reflectance follow from the mean electronic permittivity. The principal indices are listed lowest first, and the birefringence is their spread.", "Tensors have x along a and y in the plane of a and b, and a Born tensor is that of the atom at its site's listed position, with a row for each direction of the field. An element's sites are numbered in the structure's order.", "The listed frequencies are harmonic, at Γ and transverse, with each degenerate set given once. Stability away from Γ wasn't calculated.", "The remaining notes are on the crystal's structure and ground state.", "The gap in r²SCAN is typically 20 to 30% too narrow, by our tests."], "values": {"static_permittivity": 8.43, "electronic_permittivity": 2.9, "ionic_permittivity": 5.53, "refractive_index": 1.7, "principal_refractive_indices": [1.695, 1.707, 1.707], "birefringence": 0.012, "reflectance_below_the_gap": 0.068, "electronic_polarisability_Å3_per_formula_unit": 6.53, "static_permittivity_tensor": [[7.47, 0, 0.02], [0, 9.68, 0], [0.02, 0, 8.15]], "electronic_permittivity_tensor": [[2.9, 0, -0.02], [0, 2.91, 0], [-0.02, 0, 2.89]], "born_charges_e": [{"site": "Sr", "mean": 2.52, "tensor": [[2.71, -0.17, 0.08], [-0.12, 2.4, -0.02], [0.08, 0, 2.45]]}, {"site": "B1", "mean": 2.4, "tensor": [[2.12, -0.18, -0.18], [0, 2.44, 0.21], [-0.18, 0.22, 2.65]]}, {"site": "B2", "mean": 2.24, "tensor": [[1.9, -0.21, -0.23], [-0.2, 2.79, 0.12], [-0.3, 0.03, 2.03]]}, {"site": "O1", "mean": -1.81, "tensor": [[-1.8, -0.12, 0.24], [-0.06, -1.32, -0.04], [0.28, -0.01, -2.3]]}, {"site": "O2", "mean": -1.79, "tensor": [[-1.8, -0.21, -0.27], [-0.21, -1.96, 0.24], [-0.25, 0.2, -1.61]]}, {"site": "O3", "mean": -1.79, "tensor": [[-1.54, 0.36, 0.28], [0.41, -2.09, -0.27], [0.32, -0.19, -1.75]]}, {"site": "O4", "mean": -1.77, "tensor": [[-1.6, 0.24, 0.09], [0.26, -2.26, 0.47], [0.05, 0.49, -1.46]]}], "infrared_active_frequencies_cm-1": [92, 121, 131, 174, 175, 183, 211, 233, 272, 342, 368, 388, 399, 423, 451, 473, 496, 525, 556, 591, 626, 673, 711, 742, 750, 779, 820, 851, 870, 891, 923, 964, 978, 1002, 1023, 1082, 1084, 1125, 1158], "permittivity_that_each_adds": [0.68, 0.01, 0.24, 0.81, 1.05, 0.01, 0.66, 0.4, 0.0, 0.01, 0.0, 0.0, 0.01, 0.0, 0.0, 0.01, 0.0, 0.01, 0.0, 0.0, 0.01, 0.01, 0.19, 0.01, 0.15, 0.4, 0.12, 0.02, 0.03, 0.16, 0.11, 0.07, 0.02, 0.01, 0.08, 0.17, 0.0, 0.05, 0.02], "other_optical_frequencies_cm-1": [88, 108, 116, 141, 144, 164, 197, 232, 233, 278, 284, 310, 394, 396, 449, 466, 486, 506, 520, 580, 583, 590, 614, 644, 651, 704, 725, 754, 777, 782, 795, 836, 837, 873, 917, 1009, 1046, 1047, 1077, 1112, 1178, 1199], "highest_polar_longitudinal_frequency_cm-1": 1221}, "measured": ["Measured on SrB2O4 (Pbcn): refractive index 1.66 (powder, at 589 nm, greatest principal value, grain immersion).", "Measured on SrB2O4 (Pbcn): refractive index 1.65 (powder, at 589 nm, middle principal value, grain immersion)."], "structure": {"cell": {"a": 5.369, "b": 11.353, "c": 4.893, "beta": 108.97}, "sites": [["Sr", "4e", 0.1872, 0.1037, 0.3277], ["B", "4e", 0.2711, 0.7289, 0.8001], ["B", "4e", 0.4623, 0.5846, 0.5508], ["O", "4e", 0.1106, 0.7377, 0.9951], ["O", "4e", 0.2908, 0.0108, 0.8607], ["O", "4e", 0.3668, 0.6084, 0.7917], ["O", "4e", 0.4983, 0.69, 0.4071]], "relaxed_in": "r²SCAN", "starting_structure": "a guess, made by putting other elements into another crystal's structure, and relaxing or resizing it with learned potentials"}, "ground_state": {"method": "r²SCAN", "program": "dft", "energy_above_hull_meV_per_atom": 0, "magnetic_order": "none"}, "notes_on_the_results": {"notes": ["Of the 5.53 that the ions add to the mean permittivity, 1.05 comes from the vibration at 175 cm⁻¹ (kinetic energy 49% Sr, 39% O and 12% B), 0.81 from that at 174 cm⁻¹ (53% Sr, 35% O and 12% B) and 0.68 from that at 92 cm⁻¹ (65% Sr and 28% O). The polar vibrations' mean frequency, weighted by what each adds and taken over inverse squares, is 174 cm⁻¹.", "The lowest optical vibration's kinetic energy is 54% Sr, 36% O and 11% B, and the highest one's 66% B and 33% O.", "The structure's symmetry forbids piezoelectricity."]}, "run_times": {"this_property": ["r²SCAN DFPT Γ-point phonons, permittivity and Born charges with their ground state (28 atoms, 40 k-points, further k-points of its own for the field's response): 69 s on 16 vCPUs (Intel Xeon)."]}}